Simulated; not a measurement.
{"material": "amorphous Fe₅₉B₃₅Ga₆", "nominal_atomic_percent": {"B": 35.0, "Fe": 59.0, "Ga": 6.0}, "how_its_cells_were_made": "The learned potential PET-OMat-S 1.0 cooled 4 melts of about 100 atoms (starting temperature 2300 to 2400 K) at 63 to 67 K/ps, with its pressure corrected to DFT's, to 45% of their starting temperature, and then to 300 K in a few ps. VASP, in r²SCAN at one k-point, with collinear spin from a ferromagnetic start, then relaxed each glass's atoms and volume at 0 K. So fast a quench leaves more disorder than a real glass has, and the composition may really crystallise or unmix.", "cell": "Number 4 of 4. One cell's values scatter about the glass's.", "atoms_in_the_cell": {"B": 36, "Fe": 60, "Ga": 6}, "structure": {"method": "A learned potential's quench, relaxed in r²SCAN by VASP.", "cubic_cell_side_angstrom": 9.95, "positions_angstrom": {"B": [[7.89, 4.9, 9.5], [9.1, 2.0, 1.15], [0.49, 4.32, 7.8], [3.78, 2.64, 3.8], [0.79, 2.08, 0.06], [7.33, 6.13, 5.68], [7.29, 9.23, 0.32], [7.78, 2.02, 9.84], [0.98, 4.97, 2.93], [6.23, 4.85, 0.32], [5.89, 9.73, 6.95], [9.35, 6.83, 0.67], [7.55, 4.32, 3.19], [0.66, 7.66, 7.92], [9.32, 5.0, 0.56], [6.07, 7.46, 5.04], [9.8, 1.79, 3.03], [0.79, 9.42, 8.41], [0.02, 8.28, 4.64], [6.87, 5.35, 1.86], [4.64, 0.45, 5.86], [5.29, 9.92, 2.82], [2.92, 3.81, 4.94], [8.32, 5.43, 4.44], [4.4, 5.62, 3.29], [1.49, 4.59, 4.61], [5.49, 3.92, 6.99], [8.24, 1.87, 8.11], [3.49, 6.56, 7.08], [7.36, 1.39, 5.0], [8.68, 8.39, 0.81], [2.67, 2.15, 7.68], [6.97, 0.44, 3.22], [9.26, 3.03, 7.23], [4.73, 1.02, 9.86], [2.25, 2.58, 0.98]], "Fe": [[6.88, 8.41, 2.33], [3.21, 7.43, 0.44], [6.6, 0.57, 8.82], [1.05, 0.05, 3.93], [6.15, 1.87, 6.62], [0.32, 9.28, 6.44], [3.86, 2.32, 5.97], [1.87, 3.49, 8.99], [1.1, 0.94, 1.7], [8.74, 0.13, 2.04], [3.37, 4.4, 7.07], [5.31, 5.98, 6.29], [4.42, 8.31, 6.14], [9.56, 3.8, 4.03], [1.22, 5.79, 0.98], [7.11, 6.98, 0.07], [8.85, 5.79, 2.43], [2.45, 0.72, 9.52], [0.6, 1.49, 7.89], [6.35, 5.92, 3.75], [2.24, 6.04, 8.72], [4.44, 2.74, 8.69], [6.95, 8.0, 6.86], [3.56, 0.4, 4.06], [8.01, 0.25, 6.74], [2.62, 8.37, 7.94], [0.48, 3.5, 1.63], [1.37, 3.27, 6.29], [7.13, 3.76, 5.38], [3.92, 1.7, 1.82], [9.12, 4.8, 6.29], [7.28, 5.76, 7.74], [5.09, 9.14, 0.75], [6.37, 1.2, 1.31], [7.86, 2.29, 3.21], [9.31, 3.32, 9.25], [1.35, 5.99, 6.57], [1.71, 2.38, 3.88], [3.22, 5.96, 4.93], [4.9, 4.15, 4.8], [5.14, 6.38, 1.48], [8.06, 7.56, 4.26], [4.98, 5.37, 8.77], [4.21, 0.43, 7.92], [7.78, 3.65, 1.18], [0.03, 8.05, 2.53], [8.69, 8.26, 8.6], [8.64, 9.83, 4.36], [6.18, 9.46, 4.86], [5.45, 3.71, 2.42], [9.61, 5.95, 8.68], [9.24, 0.46, 9.6], [0.41, 6.31, 4.34], [2.34, 0.54, 6.26], [4.6, 7.86, 3.45], [2.92, 4.25, 2.81], [6.8, 3.4, 8.59], [9.16, 7.21, 6.38], [5.56, 1.77, 4.05], [0.92, 8.26, 0.15]], "Ga": [[2.24, 8.17, 5.09], [3.54, 4.51, 0.51], [5.07, 7.84, 8.57], [9.79, 1.66, 5.47], [2.81, 9.28, 1.93], [2.48, 6.78, 2.73]]}}, "density": {"method": "The volume that VASP's r²SCAN gave after the learned potential's quench.", "known_error": "Against 31 measured amorphous metals it was 3% high on average, and its root-mean-square error in a change was 9%.", "g_per_cm3": 7.01}}